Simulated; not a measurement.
{"formula": "BaBiBS4", "space_group": "C2/m", "property": "point defect", "of": {"defect": "S on B's site"}, "method": {"name": "r²SCAN supercell at one k-point, searched from several starting structures in PBEsol, corrected for its size, and set against HSE06's band edges", "program": "VASP 6.6.1, with our DFT code for the band edges and the permittivity, and pydefect 0.10.1 for the correction", "known_error": "This sort of defect wasn't checked systematically, but donors' levels deeper than 0.1 eV were 0.4 eV from measured ones on average, and anion vacancies' 0.6 eV; formation energies were 0.5 eV off for Schottky and Frenkel pairs, nearly all in halides, and a like calculation of neutral oxygen vacancies was 0.8 eV off."}, "notes": ["Charges from +3 to −1 were calculated, in a supercell of 56 atoms whose images lie 9.9 Å apart. There, at one mean-value k-point, away from Γ, VASP relaxed 19 defect structures with PBEsol, and then, with r²SCAN, the best at each charge that the defect held. A relaxation stops, often at its first step in the second functional, once it is predicted to gain under 4 meV more in the first or 8 meV in the second, and that gain is counted. One that runs out of steps may have up to 50 meV left. The size correction (after Kumagai and Oba) uses a static permittivity taken as 8 to over 200 by axis. In our DFT code's perturbation theory with r²SCAN a polar vibration is too near zero in frequency to fix the permittivity, and that vibration is taken as real and very soft.", "Only the nearest neighbours are listed, so longer bonds may be left out. In such a compound of Bi, HSE06's gap may be too wide as well as too narrow, and the levels' depths err with it. The edges' error also passes into the formation energies of charged states, and of those with a shallow or localised carrier.", "The remaining notes are on the crystal's structure and ground state.", "Without spin–orbit coupling, the gap in r²SCAN of a compound of Pb, Bi or Po can be far wider than the real one, as it is in PbTe and Bi₂Te₃.", "With spin–orbit coupling a gap in r²SCAN is usually too narrow, so it needn't be nearer the real one than the gap without."], "caution": "Some of these results are doubtful; see the notes after them.", "structure": {"cell": {"a": 15.173, "b": 6.269, "c": 7.676, "beta": 101.29}, "sites": [["Ba", "4i", 0.1805, 0, 0.1905], ["Bi", "4i", 0.4515, 0, 0.2419], ["B", "4i", 0.1041, 0, 0.656], ["S", "4i", 0.0348, 0, 0.82], ["S", "4i", 0.3397, 0, 0.9546], ["S", "8j", 0.1395, 0.2477, 0.5708]], "relaxed_in": "r²SCAN", "starting_structure": "a measured one from the Crystallography Open Database"}, "values": {"host_band_gap_eV": 2.79, "stable_charges": [1, -1], "transition_levels": [{"charges": "+1/-1", "above_valence_band_eV": 1.4, "below_conduction_band_eV": 1.39}], "formation_energy_with_fermi_level_at_valence_band_top_eV": {"+1": -0.51, "0": 1.34, "-1": 2.29}, "formation_energy_with_fermi_level_in_mid_gap_eV": 0.89, "growth_for_these_energies": {"favours_the_defect": "most", "chemical_potentials_from_elements_at_0_K_eV": {"S": 0.0, "B": -1.49}, "in_equilibrium_with": ["elemental S", "solid BaBi₂S₄ from the Materials Project", "solid Ba₂BS₆"]}, "opposite_growth": {"chemical_potentials_from_elements_at_0_K_eV": {"S": -0.78, "B": -0.31}, "in_equilibrium_with": ["elemental Bi", "solid BaB₂S₄ from the Materials Project", "solid Ba₆BiB₃S₁₂"], "adds_to_formation_energy_eV": 1.96}, "capture_of_a_carrier": {"charge_before": 0, "captures": "electron", "zero_phonon_line_eV": 1.83, "relaxation_energy_eV": 1.08, "mean_phonon_energy_meV": 23, "huang_rhys_factor": 47.1, "classical_barrier_to_nonradiative_capture_eV": 0.13, "emission_peak_if_radiative_eV": 0.75, "emission_width_at_300_K_eV": 0.58}}, "ground_state": {"method": "r²SCAN", "program": "our DFT code", "energy_above_hull_meV_per_atom": 0, "magnetic_order": "none"}, "notes_on_the_results": {"notes": ["Aligned by the mean electrostatic potential, HSE06's valence-band top lies 0.34 eV below r²SCAN's, and its conduction-band bottom 0.11 eV above r²SCAN's, whose gap is 2.34 eV with the supercell's settings. These values leave out spin–orbit coupling, which narrows the ground state's gap by 0.31 eV. Unless it is said below, a deep level stays put while those edges move, so its depth changes by that edge's shift.", "The level (+1/−1) takes more than one electron at once (negative U), and there the charge 0 lies 0.45 eV higher.", "At a charge of +1, it has 3 S at 2.01 to 2.04 Å, where B had 3 S at 1.80 Å, and lies 0.8 Å off the site. At a charge of −1, it has 2 S at 2.02 Å, where B had 3 S at 1.80 Å (of which 1 S is now 3.35 Å away), and lies 1.5 Å off the site, and one Bi atom has moved 0.7 Å towards the defect's site.", "At a charge of 0 the defect can capture an electron from the conduction-band bottom, which frees 1.83 eV. The atoms then move, by 7.7 amu^½ Å in mass-weighted distance, and give 1.08 eV to phonons, so the emission peaks at 0.75 eV. Of that relaxation, 0.30 eV is the correction for the cell's size, mostly for the ions' polarisation beyond it. The motion and its forces are only those within the cell. By the forces that set off that motion, the phonons' mean energy is 23 meV, and so the Huang–Rhys factor is 47. That makes the band 0.37 eV wide at half its height in the cold, and 0.58 eV at 300 K. The two states' parabolas cross 0.13 eV up, which is the classical barrier to capture without light. Any error in HSE06's gap passes into these energies. This capture is at the level (0/−1), 0.95 eV above the valence-band top and 1.83 eV below the conduction-band bottom. That isn't among the levels above, since the state at a charge of 0 misses being stable by 0.45 eV where it comes nearest. In that state, with one unpaired electron and 64% of the atoms' spin on two S, it has 2 S at 1.99 to 2.02 Å, where B had 3 S at 1.80 Å (of which 1 S is now 2.67 Å away), and lies 1.0 Å off the site. Stiff modes rule the phonons' mean energy, so the Huang–Rhys factor is a lower bound. The electron is taken from its band's edge, though by this method it first traps itself in this crystal, by 0.56 eV, which would lower the zero-phonon line by as much. In our tests in GaN, this method's emission peaks were 0.15 to 0.9 eV too low.", "At a charge of −1 at least one starting structure didn't settle, or rearranged the whole cell, and is left out.", "With the Fermi level less than 0.51 eV above the valence-band top, or less than 0.49 eV below the conduction-band bottom, its energy is below zero, so it would form until it had pushed the Fermi level back."]}, "run_times": {"this_property": ["Our DFT code, r²SCAN single point (14 atoms, 30 k-points): 9 s on 4 vCPUs (AMD EPYC).", "Our DFT code, HSE06 single point with band energies (14 atoms, 30 k-points, bands at 5 k-points): 3.0 min on 16 vCPUs (AMD EPYC).", "Our DFT code, r²SCAN single point with band energies (14 atoms, 64 k-points, bands at 4 k-points): 15 s on 4 vCPUs (AMD EPYC).", "Our DFT code, r²SCAN DFPT Γ-point phonons, permittivity and Born charges with their ground state (14 atoms, 48 k-points, further k-points of its own for the field's response): 59 s on 16 vCPUs (AMD EPYC).", "Our DFT code, r²SCAN DFPT Γ-point phonons with their ground state (14 atoms, 192 k-points): 82 s on 16 vCPUs (AMD EPYC).", "pydefect, finite-size charge corrections, 20 runs: 3 to 6 s each on 4 vCPUs (AMD EPYC), summing to 76 s.", "Its runs, timed or not, include those on the perfect crystal, and any on an element, but not those behind its hull of competing phases."]}}